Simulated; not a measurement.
{"formula": "YZn", "space_group": "Cmcm", "property": "electric field gradients and quadrupole couplings", "method": {"name": "r²SCAN", "program": "dft", "known_error": "In our tests on 74 crystals, none a known magnet or with a U, 83 quadrupole couplings lay typically 10% from the measured ones, but small ones can be far off, and in four salts with nearly degenerate d orbitals Fe's Mössbauer splittings were mostly 1.6 to 3 times too large."}, "notes": ["The gradients are for atoms at rest. Vzz is the tensor's principal value of largest size. A coupling is the size of eQVzz/h, for the isotope's tabulated quadrupole moment Q (Stone, IAEA, INDC(NDS)-0833, 2021).", "The gradients are those of the magnetic state, whose order, uneven filling of the orbitals or slight distortion can give a site a gradient or an asymmetry that the structure's symmetry forbids. Where it makes a site's atoms differ, the largest is given. An NQR line leaves out the hyperfine field of that order, which would split it."], "caution": "Some of these results are doubtful; see the notes after them.", "structure": {"cell": {"a": 3.761, "b": 11.31, "c": 4.409}, "sites": [["Y", "4c", 0, 0.1488, 0.25], ["Zn", "4c", 0, 0.432, 0.25]], "relaxed_in": "r²SCAN", "starting_structure": "a calculated one from the Alexandria database"}, "values": {"sites": {"Y": {"Vzz_1e21_V_per_m2": -1.02, "asymmetry": 0.29}, "Zn": {"Vzz_1e21_V_per_m2": 6.2, "asymmetry": 0.02, "Vzz_axis": "along a", "isotope": "67Zn", "quadrupole_coupling_size_MHz": 18.3, "highest_NQR_line_MHz": 5.48}}}, "ground_state": {"method": "r²SCAN", "program": "dft", "energy_above_hull_meV_per_atom": 31, "magnetic_order": "ferromagnetic", "kind_of_order_is_decided_in_this_method": false}, "notes_on_the_results": {"notes": ["At Y, a coarser mesh of k-points may change the gradient by up to a quarter, or by 0.04 × 10²¹ V/m² where it is small.", "The remaining notes are on the crystal's structure and ground state.", "The crystal lies 31 meV per atom above another structure of this formula, a measured one (COD 1541248) in space group Pm-3m.", "The magnetic order is undecided, since a rougher run with opposed spins, which are slight within the atomic spheres, ended near or below parallel spins and wasn't followed up. DFT often gives a metal weak moments that the real one lacks, so this one's may not be real."]}, "run_times": {"this_property": ["r²SCAN single point with electric field gradients, 2 runs (4 atoms, spin-polarised): 65 s (4,320 k-points) and 1.9 min (10,584 k-points) on 16 vCPUs."]}}